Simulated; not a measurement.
{"formula": "BaGa4Se7", "space_group": "Pc", "property": "the gap and the moments in a hybrid functional", "method": {"name": "a hybrid functional, starting from the crystal as relaxed in r²SCAN+rVV10", "program": "dft", "settings": {"hybrid": "PBE0"}, "run_in": "PBE0", "as_run": ["The DFT code calculated the crystal as relaxed in r²SCAN+rVV10, with no atom moved, in PBE0, which has 25% exact exchange at every range, with the rest of exchange and correlation from PBE."], "in_general": "Bands and any moments are made self-consistent in the hybrid from the ground state's magnetic order, with atoms held and without spin–orbit coupling. The less a crystal screens, the more exact exchange it needs. In our tests against 125 nonmagnetic solids' measured gaps, HSE06 was mostly nearer where PBE0 gave under 5 eV, which averaged 0.5 too wide. PBE0 was nearer above. Beyond 6.5 eV both fell short. The DFT code gives the levels and the moments, and our own scripts find the band edges among them."}, "notes": ["The DFT code calculated the crystal as relaxed in r²SCAN+rVV10, with no atom moved, in PBE0, which has 25% exact exchange at every range, with the rest of exchange and correlation from PBE."], "values": {"band_gap_by_PBE0_in_eV": 3.25}, "structure": {"cell": {"a": 7.648, "b": 6.523, "c": 14.711, "beta": 121.09}, "sites": [["Ba", "2a", 0, 0.1457, 0], ["Ga", "2a", 0.0737, 0.3431, 0.3194], ["Ga", "2a", 0.3287, 0.1359, 0.8219], ["Ga", "2a", 0.558, 0.3351, 0.3059], ["Ga", "2a", 0.5669, 0.4896, 0.0471], ["Se", "2a", 0.2387, 0.3928, 0.5048], ["Se", "2a", 0.2366, 0.481, 0.7373], ["Se", "2a", 0.4673, 0.0097, 0.2231], ["Se", "2a", 0.5622, 0.1339, 0.0082], ["Se", "2a", 0.7492, 0.4696, 0.7429], ["Se", "2a", 0.7826, 0.3514, 0.4929], ["Se", "2a", 0.9968, 0.0041, 0.7672]], "relaxed_in": "r²SCAN+rVV10", "starting_structure": "a measured one from the Crystallography Open Database"}, "notes_on_the_results": {"notes": ["Band gap (PBE0): 3.25 eV, direct, at Γ. r²SCAN+rVV10's own gap is 2.12 eV, and direct."]}, "run_times": {"this_calculation": ["PBE0 single point with band energies (24 atoms, 18 k-points, bands at 7 k-points): 1.7 min on 32 vCPUs (Intel Xeon)."]}}